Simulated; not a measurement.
{"formula": "Sc2MgZn3", "space_group": "P-3m1", "property": "relaxed structure and formation energy", "method": {"name": "r²SCAN", "program": "dft", "known_error": "On alloys and other crystals with few anions or none in our tests, it missed measured formation enthalpies by 0.05 eV per atom and volumes by 1.5% on average. Its competing phases and elements may have used one too. Put on one zero, their energies agreed within 0.13 meV per atom in nine of ten, but about one magnetic run in fifty ended in another state."}, "notes": ["A learned potential took the relaxation's first steps, and DFT finished it. No distortion of lower symmetry was looked for, except any that an order of spins or orbitals brings, so the crystal may be unstable against one.", "The hull is built from a list of measured and predicted phases of these elements, in the same method. Most of those were relaxed by a learned potential and then loosely by DFT, which in a few left the potential's cell as it was.", "In our tests the cohesive energies of 22 transition metals missed by 0.4 eV per atom on average, and a compound carries its elements' errors in proportion.", "The states at the Fermi level are averaged over about 0.1 eV.", "A label such as Zn1 counts that element's sites, in the structure's order."], "structure": {"cell": {"a": 4.649, "c": 5.731}, "sites": [["Sc", "2d", "1/3", "2/3", 0.3147], ["Mg", "1a", 0, 0, 0], ["Zn", "1b", 0, 0, 0.5], ["Zn", "2d", "1/3", "2/3", 0.8184]], "relaxed_in": "r²SCAN", "before_relaxation": {"source": "a guess, made by putting other elements into another crystal's structure, and relaxing or resizing it with learned potentials", "space_group": "P-3m1", "cell": {"a": 4.65, "c": 5.775}, "sites": [["Sc", "2d", "1/3", "2/3", 0.3203], ["Mg", "1a", 0, 0, 0], ["Zn", "1b", 0, 0, 0.5], ["Zn", "2d", "1/3", "2/3", 0.8245]]}}, "values": {"formation_energy_eV_per_atom": -0.347, "energy_above_hull_meV_per_atom": 8, "cohesive_energy_eV_per_atom": 2.71, "band_gap_eV": 0.0, "states_at_fermi_level_per_eV_per_atom": 0.57, "unenhanced_sommerfeld_coefficient_mJ_per_K2_per_mol_of_atoms": 1.33, "density_g_per_cm3": 4.8, "volume_Å3_per_atom": 17.88, "magnetic_order": "none", "dimensions_of_bonding": 3, "is_polar": false, "nearest_neighbours_Å": {"Sc–Zn": 2.79, "Mg–Zn": 2.87}, "neighbours": {"Sc": "8 Zn (3 at 2.79, 1 at 2.84 and 4 at 2.89 Å), 3 Mg at 3.23 Å and 3 Sc at 3.42 Å", "Mg": "8 Zn (2 at 2.87 and 6 at 2.88 Å) and 6 Sc at 3.23 Å", "Zn1": "2 Mg at 2.87 Å, 6 Sc at 2.89 Å and 6 Zn at 3.25 Å", "Zn2": "5 Sc (3 at 2.79, 1 at 2.84 and 1 at 2.89 Å), 3 Mg at 2.88 Å and 3 Zn at 3.25 Å"}, "lowest_mixture_of_other_formulas": [{"formula": "Sc3MgZn4", "space_group": "I4/mmm", "share_of_atoms": 0.667, "formation_energy_eV_per_atom": -0.368, "structure_is_by_analogy": true}, {"formula": "ScMgZn2", "space_group": "Fm-3m", "share_of_atoms": 0.333, "formation_energy_eV_per_atom": -0.33, "structure_is_from": "the Materials Project"}], "energy_above_that_mixture_meV_per_atom": 8}, "notes_on_the_results": {"notes": ["The formation energy is relative to hcp Sc (ferromagnetic in r²SCAN, unlike the real metal; the moments lower it by about 40 meV per atom), hcp Mg and hcp Zn.", "The relaxed crystal is itself among the listed phases, one built by analogy with a form of MgRh₂Zn₃.", "No lower state came from starting with parallel or opposed spins."]}, "run_times": {"relaxation_and_ground_state": ["The learned potential PET-MAD, first guess at the structure, which DFT may not use (6 atoms): 16 s on 4 vCPUs (Intel Xeon).", "r²SCAN single point, 9 runs: from 8 s to 12 s (both of those: 6 atoms, 288 k-points, spin-polarised, light settings) on 4 vCPUs (AMD EPYC), summing to 94 s.", "r²SCAN single point, 2 runs (12 atoms, 144 k-points, spin-polarised, light settings): 8 to 12 s each on 16 vCPUs (AMD EPYC).", "r²SCAN relaxation (6 atoms, 448 k-points, 5 steps): 20 s on 4 vCPUs (AMD EPYC).", "r²SCAN single point with band energies (6 atoms, 525 k-points, bands at 231 k-points): 18 s on 4 vCPUs (AMD EPYC).", "Together these used 15 vCPU-minutes."]}}